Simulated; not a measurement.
{"formula": "CoAg3Zn4", "space_group": "P4/mmm", "property": "magnetic moments under pressure", "method": {"name": "r²SCAN, from cells of slightly less and more volume with the shape and atoms relaxed, at 0 K", "program": "dft", "known_error": "In our tests of r²SCAN on three strongly magnetic metals, the net moment's fall with pressure was within 12% of the measured one in two of them, but three times too small in YFe₂, and in 29 crystals whose d ln m/d ln V was 1 or more, another meta-GGA found no magnetic order in half, and typically differed by a factor of two in the rest."}, "notes": ["The remaining notes are on the crystal's structure and ground state.", "r²SCAN puts the magnetic metals Cr, Fe and Co too low in energy beside many of their compounds, so one that has been made can seem unstable, most of all where that element is among its competing phases.", "r²SCAN can give a metal moments that are too large, or that the real one lacks, and can choose the wrong order."], "values": {"log_moment_slope_with_log_volume": 0.98, "hydrostatic_bulk_modulus_GPa": 110}, "structure": {"cell": {"a": 2.977, "c": 13.229}, "sites": [["Co", "1a", 0, 0, 0], ["Ag", "1b", 0, 0, 0.5], ["Ag", "2g", 0, 0, 0.2352], ["Zn", "2h", 0.5, 0.5, 0.1022], ["Zn", "2h", 0.5, 0.5, 0.3677]], "relaxed_in": "r²SCAN", "starting_structure": "a calculated one from the Alexandria database"}, "ground_state": {"method": "r²SCAN", "program": "dft", "energy_above_hull_meV_per_atom": 38, "magnetic_order": "antiferromagnetic"}, "notes_on_the_results": {"notes": ["With 2% less and more volume (steps of 0.02 in ln V), and the shape and atoms relaxed, in the same magnetic order, the pressure changes by +2.33 and −2.09 GPa, which is a bulk modulus of 110 GPa. Each 1% of volume changes a by 0.25% and c by 0.50%.", "The integral of the spin density's size, which is 0.22 μB per atom, changes by −2.04% when squeezed and by +1.87% when stretched, so d ln m/d ln V is 0.98."]}, "run_times": {"this_property": ["r²SCAN relaxation in a fixed cell, 7 runs (16 atoms, 400 k-points, spin-polarised): from 24 s (2 steps) to 44 s (4 steps) on 16 vCPUs, summing to 3.7 min."]}}